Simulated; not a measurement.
{"step": "NiI2* → NiI* + I*", "face": "Ni₂Al₃(10-11)", "about": "Part of a network of reactions for the thermal atomic layer deposition of Ni2Al3 on itself. The slab was cut from the crystal at rev-vdW-DF2's lattice (a = 4.023, c = 4.895 Å), and is 8.5 Å thick, with its lowest 56% of atoms held and Al outermost. In rev-vdW-DF2 it had the lowest surface energy of 27 endings of 9 low-index faces that aren't polar, each in its smallest cell, at chemical potentials midway between those of the film's equilibria with its two neighbouring solids. In rev-vdW-DF2's tests of this slab with Cl, CO and an adatom, a finer k-mesh than the energies' moved an energy of adsorption by up to 0.01 eV (0.9%), a wider cell (where the site was the same) by 0.01 eV (0.9%), and more held layers by 0.04 eV (2.9%), where the percentages are of those energies' mean size.", "method": "Plane-wave PAW DFT in our DFT code. rev-vdW-DF2 made the structures and vibrations, from starts that learned potentials proposed, and r²SCAN+rVV10, optB88-vdW and RPBE are single points on those structures. optB88-vdW is close kin to rev-vdW-DF2, so their agreement shows little, and RPBE has no dispersion, so it binds large fragments too weakly. A star marks what is adsorbed. Each fragment is alone in its cell on a clean face, where a film that grows is crowded and rough. Energies are electronic, with no zero-point energy unless they say so. The slab is Al60Ni30, with its lowest 50 atoms held, in a cell of 1.21 nm² by 25 Å, with a dipole correction. Its k-mesh is 2×2 shifted for structures and 3×3 for energies, which are extrapolated from a Gaussian smearing of 0.2 eV. Each energy had a search for lower electronic states. rev-vdW-DF2's also tested for a magnet, and the other methods have spin only where it found one. Wavenumbers are with the slab held still, so by the reduced mass the stretch of a bond to one of its atoms is too low, by up to about half where that atom is much the lighter. Reactants and products are each at their lowest found, and apart, from runs that aren't among those timed here. Atoms count as bonded within 1.22 times the sum of their covalent radii plus 0.1 Å, and hollows of different stacking aren't told apart.", "search": "The learned potential PET-MAD began 18 scans and 40 guesses with the bonds half made, and refined the lowest, which it also tried at 24 other places. Another learned potential climbed from 32 copies of the lowest tops. DFT tried 2 of the lowest paths, and a lower one may exist. Moves between sites and conformers are taken to be faster than the step. One calculator jumped between all these structures, which is the likely cause of any warning on its trajectory's energy.", "known_errors": ["Against 15 barriers of small molecules on Ru, Rh, Ir and NiAl, derived from measurements (three are those of functionals that match molecular beams, one of them RPBE), the mean absolute error was 0.41 eV (46% of the mean size) in rev-vdW-DF2, 0.50 (55%) in r²SCAN+rVV10, 0.35 (39%) in optB88-vdW and 0.16 (18%) in RPBE. On average rev-vdW-DF2 put the 7 from the gas 0.56 eV (77%) too low, the 5 splittings on the surface 0.29 eV (31%) too low and the 3 recombinations 0.28 eV (22%) too high. In rev-vdW-DF2, 29 differences between them of over 0.2 eV (0.87 on average) were 58% off, and 86% had the right sign. So rev-vdW-DF2 missed our pass mark (0.2 eV and 25%, with differences under 50% off and 85% right in sign). RPBE met it. Trends between faces are barely tested. No measured case had a halogen, a precursor or a large ligand, or was on Mo or a silicide.", "In all 26 whole reactions that were checked against tabulated enthalpies (of metal halides, carbonyls and RuO₄), all four methods put the way from the gaseous precursor to the film too far uphill, by a mean 1.6 to 1.9 eV a molecule (47% to 57% of the mean size). Their spread doesn't show this error, and how it's shared among the steps is unknown.", "A random 162 steps were searched again on PET-MAD alone, about three times as hard and from another seed. In rev-vdW-DF2 its top was over 0.1 eV lower (about 14% of a typical barrier) in 24, and that much higher in 11. Only 10 of the lower ones were converged saddles that lead to the products, and those were at most 0.5 eV lower.", "As a test of the program alone, VASP made r²SCAN+rVV10 single points on the same structures for 1099 steps of smaller fragments without spin. Its barriers differed from our DFT code's by a mean 0.004 eV (0.6% of their mean size), and by at most 0.03."], "outcome": "The top is a saddle that was converged on DFT's forces, with a negative curvature along its mode. DFT relaxations from its two sides gave the structures before and after it. Those could stop at 0.05 eV/Å, so either may be a shelf and no true minimum.", "top_above_the_reactants_eV": {"rev-vdW-DF2": 0.08, "r²SCAN+rVV10": 0.18, "optB88-vdW": 0.06, "RPBE": 0.03, "range": "0.15 eV, of values near zero (0.12 eV without RPBE)"}, "reaction_energy_eV": {"rev-vdW-DF2": -0.06, "r²SCAN+rVV10": 0.02, "optB88-vdW": -0.06, "RPBE": -0.14, "range": "0.16 eV, of values near zero (0.08 eV without RPBE)", "signs": "too near zero to tell"}, "rates": {"about": "By transition-state theory, at kT/h over the highest in free energy of the top and the two sides, with no tunnelling, diffusion or count of equivalent paths. Where two fragments meet, a constant is per site, and is to be multiplied by both coverages. The adsorbate's atoms vibrate harmonically on a rigid slab, with imaginary modes and those under 50 cm⁻¹ raised to that, which understates the entropy of what is loosely bound.", "°C": [200, 300, 400], "forward": {"rev-vdW-DF2_zero_point_change_to_the_top_eV": 0.0, "rev-vdW-DF2_prefactor_over_the_top_at_300_°C_per_s": "1.8e+12", "log10_rate_constant_per_s": {"rev-vdW-DF2": [11.5, 11.6, 11.7], "r²SCAN+rVV10": [10.4, 10.8, 11.0], "optB88-vdW": [11.6, 11.8, 11.8], "RPBE": [12.0, 12.0, 12.1], "range": [1.6, 1.2, 1.1], "range_without_RPBE": [1.2, 1.0, 0.8]}}, "backward": {"rev-vdW-DF2_zero_point_change_to_the_top_eV": 0.0, "rev-vdW-DF2_prefactor_over_the_top_at_300_°C_per_s": "1.4e+12", "log10_rate_constant_per_s": {"rev-vdW-DF2": [10.7, 10.9, 11.1], "r²SCAN+rVV10": [10.5, 10.8, 11.0], "optB88-vdW": [10.8, 11.1, 11.2], "RPBE": [10.4, 10.7, 10.9], "range": [0.4, 0.4, 0.3], "range_without_RPBE": [0.3, 0.3, 0.2]}}}, "in_rev-vdW-DF2": {"apart": {"NiI2*": "Ni to 4 Al; I to 1 Al (×2)", "NiI*": "Ni to 4 Al; I to 1 Al", "I*": "I to 2 Al"}, "along_the_path": {"before": {"eV_against_the_top_on_the_structures_mesh": -0.1, "parting_Ni1–I2_Å": 2.61, "bonded": "Ni to 4 Al; I to 1 Al (×2)"}, "top": {"eV_against_the_top_on_the_structures_mesh": 0.0, "parting_Ni1–I2_Å": 3.85, "bonded": "Ni to 4 Al; I to 1 Al (×2)"}, "after": {"eV_against_the_top_on_the_structures_mesh": -0.07, "parting_Ni1–I2_Å": 4.33, "bonded": "Ni to 4 Al; I to 2 Al; I to 1 Al"}}, "at_the_top": {"bonds_to_the_slab_Å": {"Ni1–Al(s)": [2.36, 2.37, 2.4, 2.4], "I2–Al(s)": [2.68], "I3–Al(s)": [2.8]}, "own_bonds_Å": {"Ni1–I3": 2.54}, "bader_charge_e": -2.8, "bader_charges_e": {"Ni1": -1.59, "I2": -0.68, "I3": -0.53}, "work_function_eV": {"clean": 3.87, "with_it": 4.47}, "largest_move_of_a_slab_atom_Å": 0.32, "wavenumbers_cm-1": "16i 22 29 48 98 109 152 178 231", "structure_Å": "Ni1 0.00 0.00 1.46; I2 -3.30 -1.59 2.65; I3 1.00 1.81 2.93; Al(s) 1.63 -1.02 0.02; Al(s) -1.62 0.93 -0.05; Al(s) 1.04 1.67 0.14; Al(s) -0.96 -1.66 0.09; Al(s) -3.80 -2.46 0.16"}}, "run_times": ["a search for a fragment's poses with the learned potential PET-MAD (93 atoms): 556 s on 16 vCPUs (Intel Xeon).", "a search for a step's saddles with the learned potential PET-MAD (93 atoms): 524 s on 16 vCPUs (AMD EPYC).", "rev-vdW-DF2 search for a saddle and its ends in our DFT code, with the learned potential PET-MAD choosing the steps (93 atoms): 2,156 s on 16 vCPUs (Intel Xeon).", "rev-vdW-DF2 relaxation of a slab in our DFT code (90 atoms): 31 s on 16 vCPUs (AMD EPYC).", "rev-vdW-DF2 single point on a slab in our DFT code, with a search for lower electronic states, 3 runs (90 to 93 atoms): 43 to 650 s each on 16 vCPUs (Intel Xeon).", "r²SCAN+rVV10 single point on a slab in our DFT code, with a search for lower electronic states, 2 runs (90 to 93 atoms): 135 to 444 s each on 16 vCPUs (AMD EPYC, Intel Xeon).", "optB88-vdW single point on a slab in our DFT code, with a search for lower electronic states, 2 runs (90 to 93 atoms): 32 to 69 s each on 16 vCPUs (AMD EPYC, Intel Xeon).", "RPBE single point on a slab in our DFT code, with a search for lower electronic states, 2 runs (90 to 93 atoms): 37 to 42 s each on 16 vCPUs (AMD EPYC).", "searches for saddles and their ends with a learned potential, and not DFT (93 atoms): 10 s on one shared H100.", "rev-vdW-DF2 force constants of an adsorbate by finite differences in our DFT code (93 atoms): 306 s on 16 vCPUs (Intel Xeon)."]}